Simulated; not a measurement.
{"formula": "K3Ag3As2", "space_group": "R-3m", "property": "Seebeck coefficient against doping and temperature", "of": {"carriers": "holes"}, "method": {"name": "Boltzmann equation at a constant relaxation time, on HSE06's bands with spin–orbit coupling, as our own script fitted them to its levels and r²SCAN's", "program": "The DFT code and BoltzTraP2 26.3.1", "known_error": "In our only tests with gaps over 1 eV in r²SCAN, on three oxides and TiCoSb, whose gaps reach 2.2 eV, it fell short of all 14 measured coefficients, typically by a third."}, "notes": ["BoltzTraP2 interpolated the bands from 140 k-points that symmetry leaves distinct, and misses further points near the edges by about 1 meV.", "Each mass is that of one parabolic band with as many holes and the same conductivity or Seebeck coefficient.", "The values without an axis are for grains of all orientations side by side.", "While one sign of carrier conducts, the coefficient depends on how the relaxation time changes with energy, and not on its length. The second set of values has scattering in proportion to the density of states, which in doped crystals missed measurements by more, nearly always falling short, and sometimes had the wrong sign.", "Doping only moves the Fermi level in the static crystal's bands, which is crude at 10²¹ per cm³. Phonon drag and polarons are left out, and whether the crystal can be so doped or so heated isn't calculated.", "The remaining notes are on the crystal's structure and ground state.", "The gap in r²SCAN+rVV10 is typically 20 to 30% too narrow, by our tests."], "caution": "Some of these results are doubtful; see the notes after them.", "structure": {"cell": {"a": 5.909, "c": 21.313}, "sites": [["K", "3a", 0, 0, 0], ["K", "6c", 0, 0, 0.4089], ["Ag", "9d", 0.5, 0, 0.5], ["As", "6c", 0, 0, 0.2557]], "relaxed_in": "r²SCAN+rVV10", "starting_structure": "a measured one from the Crystallography Open Database"}, "values": {"net_doping_per_cm3": [1e+18, 1e+19, 1e+20, 1e+21], "seebeck_coefficient_microvolt_per_K": {"300 K": [455, 264, 124, 83], "600 K": [615, 420, 247, 136], "900 K": [718, 521, 332, 174]}, "seebeck_coefficient_with_scattering_by_density_of_states_microvolt_per_K": {"300 K": [377, 187, 44, -12], "600 K": [492, 296, 120, 19], "900 K": [577, 380, 192, 55]}, "seebeck_coefficient_by_axis_microvolt_per_K": {"a": {"300 K": [449, 258, 119, 65], "600 K": [599, 404, 230, 116], "900 K": [696, 499, 310, 155]}, "c": {"300 K": [480, 288, 140, 121], "600 K": [663, 467, 293, 172], "900 K": [766, 568, 377, 204]}}, "conductivity_over_relaxation_time_1e18_per_ohm_m_s": {"300 K": [0.035, 0.34, 2.7, 20], "600 K": [0.025, 0.25, 2.3, 18], "900 K": [0.02, 0.2, 1.9, 16]}, "conductivity_over_relaxation_time_by_axis_1e18_per_ohm_m_s": {"a": {"300 K": [0.042, 0.41, 3.1, 20], "600 K": [0.029, 0.28, 2.6, 18], "900 K": [0.02, 0.2, 1.9, 15]}, "c": {"300 K": [0.02, 0.19, 1.8, 20], "600 K": [0.019, 0.19, 1.9, 20], "900 K": [0.019, 0.19, 1.9, 18]}}, "undoped_seebeck_coefficient_microvolt_per_K": {"900 K": -600}, "undoped_seebeck_coefficient_with_scattering_by_density_of_states_microvolt_per_K": {"900 K": -807}, "undoped_seebeck_coefficient_by_axis_microvolt_per_K": {"a": {"900 K": -702}, "c": {"900 K": 225}}, "undoped_conductivity_over_relaxation_time_1e18_per_ohm_m_s": {"900 K": 0.00042}, "undoped_conductivity_over_relaxation_time_by_axis_1e18_per_ohm_m_s": {"a": {"900 K": 0.00056}, "c": {"900 K": 0.00014}}, "undoped_carriers_of_each_sign_per_cm3": {"900 K": 4300000000000000.0}, "fermi_level_below_the_valence_band_top_eV": {"300 K": [-0.07, -0.01, 0.08, 0.24], "600 K": [-0.22, -0.1, 0.03, 0.21], "900 K": [-0.41, -0.23, -0.05, 0.17]}, "conductivity_mass_in_electron_masses": {"300 K": [0.81, 0.84, 1.0, 1.4], "600 K": [1.1, 1.1, 1.2, 1.5], "900 K": [1.4, 1.4, 1.5, 1.8]}, "seebeck_mass_in_electron_masses": {"300 K": [0.74, 0.76, 1.0, 2.9], "600 K": [1.3, 1.3, 1.5, 2.7], "900 K": [1.9, 1.9, 2.0, 2.5]}, "highest_power_factor_over_relaxation_time_1e10_W_per_m_K2_s": {"300 K": 14, "600 K": 34, "900 K": 49}, "doping_at_that_power_factor_per_cm3": {"300 K": 1e+21, "600 K": 1e+21, "900 K": 1e+21}, "seebeck_coefficient_at_that_power_factor_microvolt_per_K": {"300 K": 83, "600 K": 136, "900 K": 174}, "with_a_coefficient_of_at_least_100_microvolt_per_K": {"highest_power_factor_over_relaxation_time_1e10_W_per_m_K2_s": {"300 K": 5.5}, "doping_at_that_power_factor_per_cm3": {"300 K": 2e+20}, "seebeck_coefficient_at_that_power_factor_microvolt_per_K": {"300 K": 101}}, "gap_of_these_bands_eV": 1.57}, "ground_state": {"method": "r²SCAN+rVV10", "program": "dft", "energy_above_hull_meV_per_atom": 0, "magnetic_order": "none"}, "notes_on_the_results": {"notes": ["The bands are r²SCAN's, corrected by a fit to HSE06's own levels at 35 k-points. Near the edges the fit misses a point that is left out of it by about 2 meV, on average.", "The bands have a gap of 1.57 eV, against a gap of 1.25 eV in r²SCAN with spin–orbit coupling.", "Within 0.3 eV of their top, the valence bands have maxima at the zone-boundary point k = (0, 0, 1.5) (one valley), at the zone-boundary point k = (0, 0, 1.5) (one valley, 0.12 eV lower) and at the zone-boundary point k = (0, 0.5, 1) (3 valleys, 0.26 eV lower). Here k is in the reciprocal axes of the conventional cell. Valleys with a barrier of under 15 meV between them count as one.", "The undoped values hang on the gap, and the coefficient above all on the assumption that electrons and holes have the same relaxation time. At 900 K they hold only for a perfect crystal, since a real one's defects can outnumber so few carriers. At 900 K the coefficient can be tens of μV/K off, since the sums count no state over 18 kT from the Fermi level. At 300 and 600 K the gap is too wide for the sums to give them.", "The highest power factor is sought among the dopings of 10¹⁷ to 10²¹ per cm³ that give the coefficient the carriers' own sign, and leave the Fermi level within 0.5 eV of the gap. At 300, 600 and 900 K it is still rising at one of those limits. At 300 K its coefficient is under 100 μV/K in size, so the carriers' own conduction of heat would leave a poor thermoelectric."]}, "run_times": {"this_property": ["r²SCAN single point, 2 runs (8 atoms): 6 s (50 k-points) and 6 s (196 k-points) on 4 vCPUs (AMD EPYC).", "r²SCAN single point with band energies, 2 runs (8 atoms, 50 k-points): 4 s (bands at 12 k-points) and 7 s (bands at 48 k-points) on 4 vCPUs (AMD EPYC).", "r²SCAN+SOC single point with band energies, 4 runs (8 atoms, 50 k-points): from 8 s (bands at 14 k-points) to 16 s (bands at 76 k-points) on 16 vCPUs (AMD EPYC), summing to 47 s.", "r²SCAN+SOC single point with band energies, 2 runs (8 atoms, 50 k-points): 16 s (bands at 9 k-points) and 19 s (bands at 5 k-points) on 4 vCPUs (AMD EPYC).", "Gaussian-process model of a hybrid's correction to the bands, 3 runs: 1 s each on 4 vCPUs (AMD EPYC), summing to 3 s.", "HSE06+SOC single point with band energies, 2 runs (8 atoms, 25 k-points, light settings): 94 s (bands at 12 k-points) and 2.2 min (bands at 18 k-points) on 16 vCPUs (AMD EPYC).", "BoltzTraP2, band interpolation and Boltzmann transport (8 atoms, 7 bands, 140 irreducible k-points): 3 s on 4 vCPUs (AMD EPYC).", "BoltzTraP2, band interpolation and search for valleys (8 atoms, 7 bands, 140 irreducible k-points): 2 s on 4 vCPUs (AMD EPYC).", "Together these used 77 vCPU-minutes."]}}